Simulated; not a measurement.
{"formula": "BaMgZn2Ga", "space_group": "Imm2", "property": "plasma frequency and Fermi velocity", "method": {"name": "r²SCAN", "program": "The DFT code and BoltzTraP2 26.3.1", "known_error": "In our tests on 28 metals, its plasma frequencies missed the measured ones by 13% in the median and were mostly too high, most of all in the magnets Fe and FeSn, at 1.7 and 2.6 times the measured."}, "notes": ["BoltzTraP2 interpolated the bands from 724 irreducible k-points. The sums over the Fermi surface are at 300 K, without spin–orbit coupling. The plasma frequency is Drude's, unscreened. All electrons are taken to have one mean free path λ, which isn't calculated. Correlations that make electrons heavier are left out."], "structure": {"cell": {"a": 4.579, "b": 4.647, "c": 11.145}, "sites": [["Ba", "2a", 0, 0, 0], ["Mg", "2b", 0, 0.5, 0.2531], ["Zn", "2a", 0, 0, 0.6159], ["Zn", "2b", 0, 0.5, 0.7554], ["Ga", "2a", 0, 0, 0.3815]], "relaxed_in": "r²SCAN", "starting_structure": "a calculated one from the Alexandria database"}, "values": {"plasma_frequency_eV": 4.43, "rms_fermi_velocity_1e5_m_per_s": 5.72, "resistivity_times_mean_free_path_1e-16_ohm_m2": 16.1, "lowest_plasma_frequency_eV": 4.05, "highest_plasma_frequency_eV": 4.96, "resistivity_times_mean_free_path_along_best_axis_1e-16_ohm_m2": 15.6, "resistivity_times_mean_free_path_along_worst_axis_1e-16_ohm_m2": 17.0}, "ground_state": {"method": "r²SCAN", "program": "dft", "energy_above_hull_meV_per_atom": 60, "magnetic_order": "none"}, "notes_on_the_results": {"notes": ["The plasma frequency is 4.96 eV along c, 4.22 along a and 4.05 along b, with a root mean square of 4.43. On their own k-mesh, these sums have 0.54 states per eV and atom at the Fermi level.", "The resistivity times λ is 15.6 × 10⁻¹⁶ Ω m² along a, 15.7 along c and 17.0 along b, with a harmonic mean of 16.1."]}, "run_times": {"this_property": ["r²SCAN single point with band energies, 4 runs (5 atoms, 432 k-points): from 18 s (bands at 110 k-points) to 30 s (bands at 320 k-points) on 4 vCPUs (AMD EPYC), summing to 1.7 min.", "r²SCAN single point with band energies (5 atoms, 432 k-points, bands at 724 k-points): 15 s on 16 vCPUs (AMD EPYC).", "BoltzTraP2, band interpolation and Boltzmann transport, 3 runs (5 atoms, 4 bands): from 7 s (110 irreducible k-points) to 7 s (724 irreducible k-points) on 4 vCPUs (AMD EPYC), summing to 21 s.", "Together these used 12 vCPU-minutes."]}}